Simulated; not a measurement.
{"formula": "LaAu2ZnGa2", "space_group": "P-3m1", "property": "electric field gradients and quadrupole couplings", "method": {"name": "r²SCAN", "program": "dft", "known_error": "These runs use's own PAW data, which differ from the ground state's."}, "notes": ["The gradients are for atoms at rest. Vzz is the tensor's principal value of largest size. A coupling is the size of eQVzz/h, for the isotope's tabulated quadrupole moment Q (Stone, IAEA, INDC(NDS)-0833, 2021).", "Spin–orbit coupling is left out, which can move the gradients at and beside Au. In our tests it moved some heavy elements' by next to nothing, and Bi's in Bi₂Se₃ by over half."], "caution": "Some of these results are doubtful; see the notes after them.", "values": {"sites": {"La": {"Vzz_1e21_V_per_m2": -1.41, "asymmetry": 0.0, "isotope": "139La", "quadrupole_coupling_size_MHz": 7.03, "highest_NQR_line_MHz": 1.51}, "Au": {"Vzz_1e21_V_per_m2": 7.21, "asymmetry": 0.0, "Vzz_axis": "along c (towards a neighbouring Ga)", "isotope": "197Au", "quadrupole_coupling_size_MHz": 95.4, "highest_NQR_line_MHz": 47.7}, "Zn": {"Vzz_1e21_V_per_m2": 0.55, "asymmetry": 0.0, "isotope": "67Zn", "quadrupole_coupling_size_MHz": 1.63, "highest_NQR_line_MHz": 0.49}, "Ga": {"Vzz_1e21_V_per_m2": 3.26, "asymmetry": 0.0, "isotope": "69Ga", "quadrupole_coupling_size_MHz": 13.5, "highest_NQR_line_MHz": 6.74}}}, "structure": {"cell": {"a": 4.396, "c": 7.18}, "sites": [["La", "1a", 0, 0, 0], ["Au", "2d", "1/3", "2/3", 0.3273], ["Zn", "1b", 0, 0, 0.5], ["Ga", "2d", "1/3", "2/3", 0.7229]], "relaxed_in": "r²SCAN", "starting_structure": "a calculated one from the Alexandria database"}, "ground_state": {"method": "r²SCAN", "program": "dft", "energy_above_hull_meV_per_atom": 92, "magnetic_order": "none"}, "notes_on_the_results": {"notes": ["By Löwdin's projections in the DFT code, Au's d orbitals hold 9.60 electrons, and dxy + dx²−y² − (dxz + dyz)/2 − dz² is −0.04, with z along the axis of Vzz. These counts move charge from anions to cations, so they compare only between sites with like neighbours, and to about 0.03 electron. A positive imbalance makes Vzz more positive, but uneven p orbitals, which aren't counted, often outweigh it.", "The gradient at Au is less sure than the known error says. Those of linear gold(I) were 11 to 38% too small, and those of square-planar gold(III) up to 1.9 mm/s off, most of all where the measured one is near zero.", "At La, Zn and Ga, a coarser mesh of k-points may change the gradient by up to a quarter, or by 0.04 × 10²¹ V/m² where it is small."]}, "run_times": {"this_property": ["r²SCAN single point with electric field gradients (6 atoms, 3,600 k-points): 48 s on 4 vCPUs (Intel Xeon).", "r²SCAN single point with electric field gradients on a coarser k-mesh as a check (6 atoms, 1,944 k-points): 22 s on 4 vCPUs (Intel Xeon).", "r²SCAN single point (6 atoms, 847 k-points): 14 s on 4 vCPUs (AMD EPYC).", "Together these used 5.6 vCPU-minutes."]}}